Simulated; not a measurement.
{"material": "amorphous Al₀.₅Ho₀.₅O₀.₉₁N₀.₃₉ on GaN", "family": "amorphous insulators on GaN and silicon carbide", "design": {"channel": "GaN", "host": "Al", "guest": "Ho", "share": 0.5, "nitrogen": 0.3}, "what": "one cell of amorphous Al₀.₅Ho₀.₅O₀.₉₁N₀.₃₉", "formula": "Al25Ho25N20O45", "method": "Quenched from the melt with the learned potential PET-MAD, which also gave the vibrations, and relaxed with its cell in r²SCAN (our DFT code). The gap with vibrations is from one snapshot, so its difference from the gap at rest is noisy. A gap is at Γ. It passes over one filled level for every 20 anions, and up to as many empty ones that are spread over fewer than ten atoms. The optical permittivity is from r²SCAN in VASP.", "check_against_measurements": {"summary": "Barriers for holes were compared with 18 photoemission values from three groups, mostly of simple oxides on GaN. A change of insulator within one group's values was 0.63 eV off, against 1.03 eV for predicting no change, but among the metal oxides alone it was hardly better than predicting no change. Barriers for electrons failed the same check (1.6 eV off, no better than no change), and oxynitrides, the interface's own dipole and the other properties are unchecked.", "properties": {"barrier for holes": {"bar": "missed, with an error in a change of 0.63 eV, where 0.5 was allowed and predicting no change gives 1.03", "least_change_taken_as_resolved": "0.65 eV"}}, "failed": {"barrier for electrons": "an error in a change of 1.63 eV, against a bar of 0.50 and 1.60 for predicting no change"}}, "known_limit": "Against 12 measured cases on GaN and SiC, ten of this method's conduction edges were within about 0.8 eV, as often high as low. MgO's was about 3 eV too low, and that of an oxide of Al and Ti 1.5 eV too high. So a change in the barrier for electrons between insulators was no better than predicting none. Where our DFT code holds a lanthanide's 4f shell in the core, it uses pslibrary's PAW files with an added f projector. That projector was set by agreement with VASP, so a repeat in VASP isn't wholly independent.", "caveats": ["The learned potential treated Ho as Y. DFT has Ho with its 4f shell in the core, so the edges leave out any 4f levels.", "By our own rule, a cell is partly crystallised if its cations' strongest Bragg peak is over half a perfect crystal's. Glassy ones have 0.15 to 0.4 of it, and some lie between.", "The hybrid's gaps of these glasses can miss those of real films by about 2 eV either way. Silica's is 9.9 eV against a measured 8.9 (Afanas'ev and Stesmans, 2000), and MgO's barriers on GaN are 2.3 eV for holes and 0.1 for electrons, against a measured 1.2 and 2.8 (Supardan and colleagues, 2019)."], "quench_ps": 13.8, "partly_crystallised": false, "density_g_cm3": 6.104, "optical_permittivity_zz": 3.862, "gap_ev": {"r2scan": 2.922, "hse06": 3.708, "dielectric_dependent_pbe0": 4.5, "dielectric_dependent_pbe0_with_vibrations": 4.284}, "cations": {"Al": {"anions_around": 4.08, "median_bond_angstrom": 1.809}, "Ho": {"anions_around": 5.84, "median_bond_angstrom": 2.308}}, "largest_force_left_ev_angstrom": 0.057, "structure_from_learned_potential": {"lattice_angstrom": [[11.724, 0.0, 0.0], [0.0, 11.724, 0.0], [0.0, 0.0, 11.724]], "sites_fractional": [["N", 0.2696, 0.4851, 0.5769], ["Al", 0.1525, 0.2267, 0.7308], ["N", 0.6494, 0.8335, 0.7419], ["N", 0.0349, 0.7286, 0.0349], ["Al", 0.5091, 0.286, 0.9902], ["O", 0.5861, 0.8346, 0.465], ["Ho", 0.911, 0.0437, 0.8312], ["Ho", 0.3748, 0.0689, 0.9345], ["Ho", 0.4861, 0.5307, 0.343], ["Ho", 0.2692, 0.3118, 0.4597], ["O", 0.1442, 0.9428, 0.1863], ["Al", 0.6917, 0.488, 0.9498], ["O", 0.9887, 0.9758, 0.0006], ["Ho", 0.4022, 0.1594, 0.6553], ["O", 0.6994, 0.0206, 0.1819], ["Ho", 0.1472, 0.873, 0.3616], ["Al", 0.1533, 0.48, 0.6774], ["Ho", 0.9264, 0.3774, 0.7745], ["N", 0.4221, 0.1819, 0.4606], ["Ho", 0.3953, 0.5387, 0.0193], ["N", 0.9169, 0.2715, 0.4284], ["N", 0.1297, 0.4274, 0.3662], ["Ho", 0.4112, 0.8118, 0.5219], ["O", 0.7734, 0.3701, 0.652], ["O", 0.5942, 0.2217, 0.6132], ["Ho", 0.9059, 0.689, 0.4212], ["O", 0.2827, 0.9113, 0.9076], ["N", 0.8053, 0.2709, 0.1387], ["Ho", 0.0697, 0.5648, 0.9346], ["N", 0.7499, 0.0639, 0.9514], ["O", 0.7698, 0.0534, 0.6865], ["Ho", 0.0788, 0.79, 0.6754], ["N", 0.9467, 0.8466, 0.8019], ["O", 0.2525, 0.6485, 0.9459], ["O", 0.5519, 0.5395, 0.6369], ["O", 0.101, 0.5189, 0.1204], ["O", 0.2284, 0.1526, 0.3269], ["Al", 0.0558, 0.6526, 0.1724], ["Ho", 0.7796, 0.6837, 0.1409], ["N", 0.1714, 0.7083, 0.2587], ["Ho", 0.1958, 0.6006, 0.4395], ["Al", 0.8509, 0.3679, 0.0302], ["Al", 0.2858, 0.6447, 0.7973], ["N", 0.0176, 0.196, 0.8019], ["Al", 0.1927, 0.447, 0.2161], ["Al", 0.9981, 0.4047, 0.4611], ["Ho", 0.1339, 0.2635, 0.9694], ["O", 0.766, 0.0347, 0.4391], ["O", 0.4256, 0.3437, 0.7053], ["O", 0.9272, 0.9982, 0.2567], ["N", 0.2091, 0.1835, 0.5916], ["Al", 0.36, 0.0713, 0.3739], ["O", 0.3724, 0.7633, 0.1332], ["O", 0.534, 0.202, 0.8632], ["Al", 0.3266, 0.3689, 0.8208], ["Al", 0.3208, 0.6767, 0.2449], ["O", 0.878, 0.502, 0.4359], ["O", 0.4392, 0.0329, 0.2547], ["O", 0.4306, 0.0003, 0.7516], ["O", 0.1946, 0.9407, 0.6828], ["Al", 0.5399, 0.2739, 0.4763], ["Al", 0.6353, 0.7561, 0.3481], ["O", 0.6, 0.7453, 0.2003], ["Al", 0.3171, 0.8966, 0.7627], ["Al", 0.5418, 0.0401, 0.1547], ["N", 0.792, 0.8067, 0.0039], ["N", 0.17, 0.3853, 0.8023], ["N", 0.3815, 0.6768, 0.3936], ["O", 0.369, 0.3439, 0.965], ["Ho", 0.8093, 0.7126, 0.797], ["O", 0.5213, 0.6769, 0.9775], ["Ho", 0.8064, 0.3634, 0.3047], ["O", 0.9245, 0.6459, 0.2432], ["Al", 0.1889, 0.0297, 0.5572], ["Al", 0.7885, 0.9729, 0.3054], ["N", 0.5436, 0.9364, 0.0321], ["Ho", 0.6185, 0.3476, 0.7553], ["Ho", 0.6253, 0.0175, 0.8055], ["O", 0.7639, 0.3602, 0.8985], ["O", 0.6773, 0.5647, 0.8253], ["Al", 0.4173, 0.4715, 0.6167], ["O", 0.985, 0.3824, 0.969], ["Al", 0.5102, 0.7883, 0.0798], ["Al", 0.7075, 0.9342, 0.0289], ["O", 0.0578, 0.1575, 0.1621], ["Al", 0.7259, 0.1566, 0.0767], ["N", 0.3454, 0.52, 0.2088], ["Al", 0.0218, 0.0137, 0.1388], ["O", 0.146, 0.6218, 0.7432], ["O", 0.4605, 0.4062, 0.477], ["N", 0.3593, 0.7552, 0.7143], ["O", 0.9241, 0.5624, 0.8166], ["Ho", 0.7248, 0.5313, 0.5552], ["O", 0.2121, 0.3187, 0.1447], ["O", 0.5638, 0.1818, 0.0905], ["Ho", 0.7305, 0.8852, 0.5778], ["O", 0.6606, 0.6083, 0.382], ["O", 0.2795, 0.1925, 0.8182], ["O", 0.0626, 0.0056, 0.4776], ["N", 0.2982, 0.9544, 0.4622], ["Ho", 0.5349, 0.6851, 0.7847], ["O", 0.2566, 0.1224, 0.0525], ["N", 0.0702, 0.7384, 0.4932], ["Al", 0.2087, 0.1753, 0.1809], ["O", 0.3806, 0.5254, 0.8094], ["O", 0.7753, 0.8204, 0.3311], ["Al", 0.946, 0.8337, 0.9649], ["O", 0.6693, 0.3139, 0.4134], ["O", 0.7858, 0.5108, 0.0645], ["O", 0.5649, 0.4252, 0.9951], ["Ho", 0.2081, 0.8211, 0.0541], ["O", 0.0286, 0.4295, 0.6083], ["Ho", 0.0238, 0.1392, 0.3569], ["Ho", 0.7776, 0.1919, 0.5446], ["O", 0.8047, 0.7011, 0.5891]]}, "structure_after_r2scan": {"lattice_angstrom": [[11.982, 0.09, 0.044], [0.09, 11.456, 0.043], [0.044, 0.043, 11.491]], "sites_fractional": [["N", 0.2688, 0.4835, 0.5784], ["Al", 0.152, 0.2275, 0.7316], ["N", 0.6498, 0.8362, 0.746], ["N", 0.0446, 0.7338, 0.0288], ["Al", 0.5143, 0.2841, 0.9892], ["O", 0.5848, 0.8327, 0.4675], ["Ho", 0.9039, 0.0478, 0.8273], ["Ho", 0.3743, 0.0691, 0.9366], ["Ho", 0.4868, 0.5275, 0.3437], ["Ho", 0.2725, 0.3141, 0.4575], ["O", 0.135, 0.9425, 0.1893], ["Al", 0.6924, 0.4932, 0.9458], ["O", 0.9812, 0.9835, 0.9999], ["Ho", 0.4018, 0.158, 0.6524], ["O", 0.6986, 0.0191, 0.184], ["Ho", 0.1488, 0.8724, 0.3641], ["Al", 0.1532, 0.4802, 0.6804], ["Ho", 0.9215, 0.3808, 0.7738], ["N", 0.4243, 0.1789, 0.455], ["Ho", 0.3966, 0.534, 0.0161], ["N", 0.9136, 0.273, 0.4306], ["N", 0.1283, 0.4255, 0.3668], ["Ho", 0.4127, 0.8099, 0.5198], ["O", 0.7697, 0.3705, 0.653], ["O", 0.5917, 0.2209, 0.6132], ["Ho", 0.9093, 0.6924, 0.4244], ["O", 0.2911, 0.9074, 0.9087], ["N", 0.8058, 0.2702, 0.145], ["Ho", 0.0745, 0.5627, 0.9322], ["N", 0.7486, 0.0665, 0.9497], ["O", 0.7675, 0.0575, 0.6869], ["Ho", 0.0792, 0.7943, 0.6778], ["N", 0.9449, 0.8534, 0.7971], ["O", 0.2578, 0.6461, 0.9484], ["O", 0.5517, 0.53, 0.6421], ["O", 0.1019, 0.5188, 0.1191], ["O", 0.2286, 0.1517, 0.3256], ["Al", 0.0593, 0.6564, 0.1701], ["Ho", 0.7814, 0.6858, 0.1471], ["N", 0.1766, 0.7071, 0.2557], ["Ho", 0.1957, 0.5988, 0.4387], ["Al", 0.8472, 0.3691, 0.0323], ["Al", 0.2891, 0.6442, 0.7969], ["N", 0.0168, 0.1972, 0.8002], ["Al", 0.1942, 0.4445, 0.213], ["Al", 0.9979, 0.4058, 0.4623], ["Ho", 0.1138, 0.254, 0.9716], ["O", 0.7589, 0.0348, 0.4416], ["O", 0.4233, 0.3377, 0.7083], ["O", 0.9238, 0.0037, 0.262], ["N", 0.2128, 0.1864, 0.5907], ["Al", 0.359, 0.0693, 0.3685], ["O", 0.3758, 0.7642, 0.1332], ["O", 0.5343, 0.1978, 0.8623], ["Al", 0.3235, 0.3561, 0.827], ["Al", 0.323, 0.6734, 0.2438], ["O", 0.8783, 0.5066, 0.4398], ["O", 0.4343, 0.0295, 0.2443], ["O", 0.4322, 0.9989, 0.751], ["O", 0.1978, 0.9395, 0.6855], ["Al", 0.5385, 0.2726, 0.4736], ["Al", 0.637, 0.7537, 0.3499], ["O", 0.6019, 0.7433, 0.2002], ["Al", 0.3216, 0.8952, 0.761], ["Al", 0.5452, 0.0382, 0.1537], ["N", 0.7982, 0.8029, 0.0021], ["N", 0.1701, 0.3854, 0.8102], ["N", 0.3812, 0.6732, 0.3952], ["O", 0.3765, 0.3377, 0.9705], ["Ho", 0.8112, 0.7185, 0.7987], ["O", 0.5239, 0.6714, 0.977], ["Ho", 0.803, 0.3693, 0.3088], ["O", 0.9302, 0.6544, 0.2421], ["Al", 0.1916, 0.0305, 0.5576], ["Al", 0.7875, 0.9744, 0.3067], ["N", 0.549, 0.9357, 0.0273], ["Ho", 0.6127, 0.3522, 0.7539], ["Ho", 0.6243, 0.0248, 0.806], ["O", 0.7656, 0.3617, 0.898], ["O", 0.6854, 0.5704, 0.8165], ["Al", 0.4131, 0.4723, 0.6259], ["O", 0.9789, 0.3846, 0.9709], ["Al", 0.5115, 0.7866, 0.0793], ["Al", 0.7089, 0.9312, 0.0242], ["O", 0.0559, 0.1624, 0.1611], ["Al", 0.7266, 0.1571, 0.0808], ["N", 0.3465, 0.513, 0.2097], ["Al", 0.016, 0.0164, 0.1404], ["O", 0.1496, 0.6262, 0.746], ["O", 0.4558, 0.406, 0.4791], ["N", 0.3658, 0.7517, 0.7102], ["O", 0.9287, 0.5675, 0.8161], ["Ho", 0.7234, 0.5362, 0.5594], ["O", 0.2116, 0.3162, 0.1363], ["O", 0.5691, 0.1854, 0.0958], ["Ho", 0.7259, 0.887, 0.5784], ["O", 0.6578, 0.6018, 0.3836], ["O", 0.2809, 0.1911, 0.8178], ["O", 0.066, 0.0075, 0.4816], ["N", 0.2976, 0.9518, 0.4603], ["Ho", 0.5388, 0.6879, 0.7856], ["O", 0.243, 0.1075, 0.0469], ["N", 0.071, 0.7366, 0.4939], ["Al", 0.2063, 0.1709, 0.1771], ["O", 0.3795, 0.5202, 0.8056], ["O", 0.7738, 0.8178, 0.331], ["Al", 0.9491, 0.8367, 0.9626], ["O", 0.6658, 0.3163, 0.4112], ["O", 0.7783, 0.5134, 0.0679], ["O", 0.5663, 0.4258, 0.9763], ["Ho", 0.2115, 0.8228, 0.0564], ["O", 0.0308, 0.4306, 0.6115], ["Ho", 0.025, 0.1437, 0.358], ["Ho", 0.7723, 0.195, 0.5458], ["O", 0.8026, 0.7064, 0.5875]]}, "run_times": ["r²SCAN and HSE06 on the channel's crystal in our DFT code (4 atoms): 11 s on 16 vCPUs (Intel Xeon).", "melt, quench and vibrations of the glass with PET-MAD, 6 runs (115 atoms): 997 to 1,130 s each on 4 vCPUs (Intel Xeon).", "r²SCAN relaxation of the glass in our DFT code, 6 runs (115 atoms): 181 to 377 s each on 16 vCPUs (AMD EPYC).", "levels of the glass in our DFT code, once with HSE06 and twice with dielectric-dependent PBE0, 6 runs (115 atoms): 211 to 402 s each on 16 vCPUs (AMD EPYC).", "melt and quench of the insulator on the channel with PET-MAD, 10 runs (291 atoms): 711 to 1,648 s each on 16 vCPUs (AMD EPYC, Intel Xeon).", "r²SCAN relaxation of the stack in our DFT code, 10 runs (381 atoms): 417 to 1,278 s each on 16 vCPUs (AMD EPYC, Intel Xeon)."]}